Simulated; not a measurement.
{"formula": "MgCoF4", "space_group": "I4_1md", "property": "altermagnetism and spin splitting", "method": {"name": "r²SCAN+U (U = 2.3 eV on Co)", "program": "dft", "known_error": "Its classing of a given order agreed with a second analysis for all 137 antiferromagnets in our tests, and r²SCAN overstated the largest splitting by 40% in the one metal that we set against photoemission (Yang et al., arXiv:2405.12575)."}, "notes": ["These values belong to the calculated collinear order, which may well not be the real one, and another order would have others.", "A mean splitting is over a k-mesh with points where symmetry allows no splitting, which in our tests made it typically 5% too low, and can hide most of a small one.", "The remaining notes are on the crystal's structure and ground state.", "In our tests on five chlorides and bromides, the gap in r²SCAN with a U was up to 1.5 eV too narrow. We have tested no fluoride, whose gap may be several eV too narrow.", "r²SCAN+U can choose the wrong magnetic order, or give one to a crystal that really has none."], "caution": "Some of these results are doubtful; see the notes after them.", "structure": {"cell": {"a": 6.591, "c": 6.232}, "sites": [["Mg", "4a", 0, 0, 0], ["Co", "4a", 0, 0, 0.4971], ["F", "8b", 0, 0.1953, 0.7554], ["F", "8b", 0, 0.1979, 0.2411]], "relaxed_in": "r²SCAN+U (U = 2.3 eV on Co)", "starting_structure": "a calculated one from the Alexandria database"}, "values": {"is_altermagnet": true, "largest_spin_moment_within_a_sphere_μB": 2.64, "wave_type": "d", "mean_splitting_in_the_top_1_eV_of_filled_states_eV": 0.034, "mean_splitting_in_the_bottom_1_eV_of_empty_states_eV": 0.014, "largest_splitting_in_those_filled_states_eV": 0.322, "is_clearly_below_other_sorts_of_order": false, "best_other_order_less_best_altermagnet_meV_per_magnetic_atom": 0.5}, "ground_state": {"method": "r²SCAN+U", "program": "dft", "energy_above_hull_meV_per_atom": 2, "magnetic_order": "antiferromagnetic"}, "notes_on_the_results": {"notes": ["In the calculated order, spins are opposed in all of the Co–Co pairs at 3.65 Å. The real crystal's pattern can be another.", "It is an altermagnet, of d-wave type. No translation or inversion takes one spin's atoms to the other's, but a fourfold screw rotation does. So the two spins' bands are split, with a sign that changes across two surfaces through Γ. Of the orders that were searched, the best that isn't an altermagnet lies within 0.5 meV per Co of it, which is too close to rank. That compares the best order of each sort on the structure and k-points of the search's rougher runs, and so leaves out what each gains by relaxing. An order that alternates from cell to cell is no altermagnet. For each of the 3 distinct ways to double the cell, the one that is most like this order was also run, with no atom moved from this order's own relaxed structure. The lowest of those, which alternates across the (101) planes, lies within 0.5 meV per Co of it, which is too close to rank. The energy that is given for the best other order counts the lowest of the doubled cells too.", "The splittings leave out spin–orbit coupling, and are between each band and the same band of the other spin at its k-point. The largest splitting found in the top 1 eV of the filled states is 0.32 eV, between −1.23 and −0.91 eV from the valence top, at the zone-boundary point k = (0.5, 0, 0.5). Bands are paired in order of energy, which understates a splitting where they cross. Here k is in the reciprocal axes of the conventional cell."]}, "run_times": {"this_property": ["r²SCAN+U single point (12 atoms, 6×6×6 k-mesh, spin-polarised): 46 s on 4 vCPUs (Intel Xeon).", "r²SCAN+U single point, 3 runs (24 atoms, 108 k-points, spin-polarised): 19 to 28 s each on 16 vCPUs (AMD EPYC), summing to 70 s.", "Together these used 22 vCPU-minutes."]}}